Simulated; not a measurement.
{"formula": "La2AgAlS5", "space_group": "Cmc2_1", "property": "Bader charges", "method": {"name": "r²SCAN, with Bader's analysis of the density", "program": "our DFT code", "known_error": "In our tests on over 100 crystals, our DFT code's and VASP's mean charges of an element differed by 0.01 e in the median, and by about 0.3 e at most, in perchlorates, where our DFT code's match a calculation with all the electrons."}, "notes": ["Sites are numbered by element in the order of the structure's list, and are given only where an element's atoms differ by 0.05 e or more.", "A Bader charge is not an oxidation state: in a salt it's usually smaller, and in an alloy it also counts how the atoms share the space.", "Our own script averages the atoms' charges, and gives any maximum of the density on a bond between two like atoms of a non-metal or metalloid to those atoms.", "The remaining notes are on the crystal's structure and ground state.", "r²SCAN puts Cu's and Ag's filled d levels too high, so such a compound's gap is typically 0.6 to 1.1 eV too narrow, and can close."], "structure": {"cell": {"a": 3.964, "b": 17.473, "c": 11.483}, "sites": [["Ag", "4a", 0, 0.2247, 0], ["La", "4a", 0, 0.1217, 0.3403], ["La", "4a", 0, 0.1279, 0.7221], ["Al", "4a", 0, 0.4332, 0.5742], ["S", "4a", 0, 0.0417, 0.9756], ["S", "4a", 0, 0.293, 0.3481], ["S", "4a", 0, 0.3189, 0.6644], ["S", "4a", 0, 0.3673, 0.0259], ["S", "4a", 0, 0.4975, 0.7458]], "relaxed_in": "r²SCAN", "starting_structure": "a calculated one from the Alexandria database"}, "values": {"mean_charges_e": {"Ag": 0.44, "La": 1.93, "Al": 2.33, "S": -1.33}, "charges_of_unlike_sites_e": {"S1": -1.51, "S2": -1.14, "S3": -1.36, "S4": -1.21, "S5": -1.42}, "mean_basin_volumes_Å3": {"Ag": 18.4, "La": 20.6, "Al": 5.3, "S": 26.8}}, "ground_state": {"method": "r²SCAN", "program": "our DFT code", "energy_above_hull_meV_per_atom": 48, "magnetic_order": "none"}, "run_times": {"this_property": ["Our DFT code, r²SCAN single point with Bader charges (18 atoms, 120 k-points): 55 s on 4 vCPUs (AMD EPYC)."]}}